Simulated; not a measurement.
{"formula": "NaUGeO5", "space_group": "C2/c", "property": "band gap", "method": {"name": "HSE06, without phonons or spin–orbit coupling", "program": "dft", "known_error": "We have no test on such magnets, and in our tests on four magnetic dioxides of actinides HSE06 missed the measured gap by 0.3 eV on average."}, "notes": ["Spin–orbit coupling, which is left out, splits a partly filled f shell, and may change this gap markedly.", "Coordinates of k are in the reciprocal axes of the conventional cell.", "The remaining notes are on the crystal's structure and ground state.", "The ground state's moments on uranium are the spins alone, without the orbital moments that spin–orbit coupling brings. The real moments on uranium, and their order, may be quite different, or they may vanish.", "r²SCAN+U can choose the wrong magnetic order, or give one to a crystal that really has none."], "structure": {"cell": {"a": 7.099, "b": 9.297, "c": 7.845, "beta": 114.08}, "sites": [["Na", "4e", 0, 0.334, 0.25], ["U", "4a", 0, 0, 0], ["Ge", "4e", 0, 0.68, 0.25], ["O", "4e", 0, 0.0819, 0.25], ["O", "8f", 0.107, 0.2101, 0.6303], ["O", "8f", 0.1814, 0.4365, 0.9086]], "relaxed_in": "r²SCAN+U (U = 1 eV on uranium)", "starting_structure": "a calculated one from the Alexandria database"}, "values": {"band_gap_eV": 3.91, "gap_type": "direct", "valence_top_at": "Γ", "conduction_bottom_at": "Γ", "least_direct_gap_eV": 3.91, "band_gap_with_spin_orbit_eV": null, "sizes_of_the_largest_moments_within_atomic_spheres_μB": {"U": 0.88}}, "ground_state": {"method": "r²SCAN+U", "program": "dft", "energy_above_hull_meV_per_atom": 0, "band_gap_eV": 2.59, "band_gap_with_spin_orbit_eV": 2.25, "magnetic_order": "antiferromagnetic"}, "notes_on_the_results": {"notes": ["The valence bands are as high at the zone-boundary point k = (0, 1, 0.5), to within 0.01 eV.", "HSE06 with spin–orbit coupling isn't set up here for magnets. The change that the coupling makes in r²SCAN+U would leave a gap of 3.58 eV, but what it does to this partly filled shell there needn't hold in HSE06."]}, "run_times": {"this_property": ["HSE06 single point with band energies, 2 runs (16 atoms, 30 k-points, spin-polarised): 4.1 min (bands at 4 k-points) and 4.5 min (bands at 6 k-points) on 16 vCPUs (Intel Xeon).", "PBEsol+U single point, 2 runs (16 atoms, 12 k-points, spin-polarised): 12 to 19 s each on 4 vCPUs (Intel Xeon).", "PBEsol+U search for the lowest filling of the orbitals (16 atoms, 12 k-points, spin-polarised, light settings): 57 s on 4 vCPUs (Intel Xeon).", "Together these used 2.4 vCPU-hours."]}}